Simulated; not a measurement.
{"formula": "PuOsB4", "space_group": "Cmmm", "property": "electric field gradients and quadrupole couplings", "method": {"name": "r²SCAN", "program": "dft", "known_error": "These runs use the DFT code's usual PAW data, as the ground state did."}, "notes": ["The gradients are for atoms at rest. Vzz is the tensor's principal value of largest size. A coupling is the size of eQVzz/h, for the isotope's tabulated quadrupole moment Q (Stone, IAEA, INDC(NDS)-0833, 2021). A site's number counts its element's sites in the structure's order.", "Spin–orbit coupling is left out, which can move the gradients at and beside Pu and Os. In our tests it moved some heavy elements' by next to nothing, and Bi's in Bi₂Se₃ by over half.", "We haven't compared a gradient at Os with measurement, so the known error doesn't cover it.", "The gradients are those of the magnetic state, whose order, uneven filling of the orbitals or slight distortion can give a site a gradient or an asymmetry that the structure's symmetry forbids. Where it makes a site's atoms differ, the largest is given. An NQR line leaves out the hyperfine field of that order, which would split it.", "The remaining notes are on the crystal's structure and ground state.", "A partly filled 5f shell has several states in r²SCAN, and a calculation can end in one that is up to 0.1 eV per atom above the lowest, with another gap and another ranking of the magnetic orders. In our tests, r²SCAN's volumes for metals with moments on plutonium ran from 6% too small to 10% too large.", "The ground state's moments on plutonium are the spins alone, without the orbital moments that spin–orbit coupling brings. The real moments on plutonium, and their order, may be quite different, and in many such metals they vanish.", "DFT can miss strong correlation in the 5f bands of plutonium, so the real states at the Fermi level may be quite different.", "r²SCAN can give a metal moments that are too large, or that the real one lacks, and can choose the wrong order."], "caution": "Some of these results are doubtful; see the notes after them.", "values": {"sites": {"Pu": {"Vzz_1e21_V_per_m2": null}, "Os": {"Vzz_1e21_V_per_m2": -6.11, "asymmetry": 0.85, "Vzz_axis": "along b", "isotope": "189Os", "quadrupole_coupling_size_MHz": 127, "highest_NQR_line_MHz": 70.8}, "B1": {"Vzz_1e21_V_per_m2": 0.37, "asymmetry": 0.6, "isotope": "11B", "quadrupole_coupling_size_MHz": 0.363, "highest_NQR_line_MHz": 0.192}, "B2": {"Vzz_1e21_V_per_m2": 0.93, "asymmetry": 0.32, "isotope": "11B", "quadrupole_coupling_size_MHz": 0.91, "highest_NQR_line_MHz": 0.463}, "B3": {"Vzz_1e21_V_per_m2": -0.61, "asymmetry": 0.06, "isotope": "11B", "quadrupole_coupling_size_MHz": 0.597, "highest_NQR_line_MHz": 0.299}}}, "structure": {"cell": {"a": 7.391, "b": 9.452, "c": 3.545}, "sites": [["Pu", "4i", 0, 0.1993, 0], ["Os", "4g", 0.3148, 0, 0], ["B", "4h", 0.124, 0, 0.5], ["B", "4j", 0, 0.4081, 0.5], ["B", "8q", 0.2207, 0.3421, 0.5]], "relaxed_in": "r²SCAN", "starting_structure": "a calculated one from the Materials Project"}, "ground_state": {"method": "r²SCAN", "program": "dft", "energy_above_hull_meV_per_atom": 0, "magnetic_order": "antiferromagnetic"}, "notes_on_the_results": {"notes": ["In 10²¹ V/m², Vzz comes out as −7.29 (asymmetry 0.09) at Pu. That isn't given as a value, since the f shell may be partly filled, and this calculation can't be relied on for which of its orbitals are filled.", "By Löwdin's projections in the DFT code, Os's d orbitals hold 6.70 electrons, and dxy + dx²−y² − (dxz + dyz)/2 − dz² is −0.12, with z along the axis of Vzz. These counts move charge from anions to cations, so they compare only between sites with like neighbours, and to about 0.03 electron. A positive imbalance makes Vzz more positive, but uneven p orbitals, which aren't counted, often outweigh it.", "At B1, B2 and B3, a coarser mesh of k-points may change the gradient by up to a quarter, or by 0.04 × 10²¹ V/m² where it is small.", "Where the asymmetry is near 1, Vzz's sign and axis say little."]}, "run_times": {"this_property": ["r²SCAN single point with electric field gradients (24 atoms, 810 k-points, spin-polarised): 2.5 min on 16 vCPUs (Intel Xeon).", "r²SCAN single point with electric field gradients on a coarser k-mesh as a check (24 atoms, 392 k-points, spin-polarised): 6.7 min on 4 vCPUs (Intel Xeon).", "r²SCAN single point (24 atoms, 392 k-points, spin-polarised): 38 s on 16 vCPUs (AMD EPYC).", "Together these used 77 vCPU-minutes."]}}